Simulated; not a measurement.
{"formula": "CaCuSF", "space_group": "P4/nmm", "property": "orbital make-up of the electronic states", "method": {"name": "r²SCAN, with Löwdin's projections of the states", "program": "our DFT code", "known_error": "In our tests on 61 crystals, our DFT code and VASP agreed within 0.05 eV on a centre and 1 point on a share nine times in ten, but another choice of orbitals often changes a share by 10 to 60% of itself, and typically moves a centre by 0.1 eV, or by 0.3 for an early metal's d and 0.7 for a metal's p."}, "notes": ["Our DFT code projects the states on free atoms' orbitals, made orthogonal by Löwdin's method, and our own script averages over energy, so counts and shares are approximate.", "A shell's centre is the mean energy of the middle 80% of its filled states, over all its element's atoms, and its marks are the means around their 10% and 90% points. Its count includes its share of the bonds, so a formally empty shell has one too.", "What a shell has below the lowest energy that is counted, as in the 2s bands of N, O and F, is left out, so its count can be short.", "Energies are from the valence-band top, and states are counted down to −12 eV. A shell may have gaps between its marks, so its centre is a mean and needn't be a level. Weight in a distant band can pull a mark far out, and the centre too.", "The shares of the highest filled and the lowest empty state are means over any states that are degenerate with them. Those within 0.3 eV can differ, since a flatter band nearby can outweigh that state.", "The empty d shell of Ca is projected on for the shares, and not for the counts.", "The d shell of Ca is wide enough to take in part of the neighbours' states, so its weight in the filled states can be too high.", "The remaining notes are on the crystal's structure and ground state.", "r²SCAN puts Cu's and Ag's filled d levels too high, so such a compound's gap is typically 0.6 to 1.1 eV too narrow, and can close."], "caution": "Some of these results are doubtful; see the notes after them.", "structure": {"origin_choice": 2, "cell": {"a": 3.784, "c": 8.382}, "sites": [["Ca", "2c", 0.25, 0.25, 0.3402], ["Cu", "2a", 0.75, 0.25, 0], ["S", "2c", 0.25, 0.25, 0.8247], ["F", "2b", 0.75, 0.25, 0.5]], "relaxed_in": "r²SCAN", "starting_structure": "a calculated one, made by putting other elements into a structure from the Materials Project or the Crystallography Open Database and relaxing it with the learned potential PET-OMat"}, "values": {"filled_shells": {"Cu 3d": {"electrons_per_atom": 9.8, "centre_eV": -2.07, "lower_mark_eV": -4.0, "upper_mark_eV": -0.7}, "S 3p": {"electrons_per_atom": 5.2, "centre_eV": -3.81, "lower_mark_eV": -5.8, "upper_mark_eV": -0.7}, "F 2p": {"electrons_per_atom": 5.8, "centre_eV": -6.21, "lower_mark_eV": -7.0, "upper_mark_eV": -5.2}}, "shares_within_0.3_eV_of_the_valence_band_top_percent": {"Cu 3d": 47, "S 3p": 46, "Ca 3d": 4, "the rest": 2}, "shares_within_0.3_eV_of_the_conduction_band_bottom_percent": {"S 3p": 15, "Ca 3d": 3, "F 2p": 1, "the rest": 81}, "shares_of_the_highest_filled_state_percent": {"S 3p": 51, "Cu 3d": 45, "Ca 3d": 2, "the rest": 1}, "shares_of_the_lowest_empty_state_percent": {"S 3p": 12, "Ca 3d": 2, "the rest": 86}}, "ground_state": {"method": "r²SCAN", "program": "our DFT code", "energy_above_hull_meV_per_atom": 3, "magnetic_order": "none"}, "notes_on_the_results": {"notes": ["The rest of the states lies in shells that aren't named, such as most elements' outer s, or in no orbital, as between the atoms. At the conduction-band bottom it is so large that the named shells are a poor description. Most metals' empty p shells aren't projected on, so their neighbours' counts and shares take in part of that weight."]}, "run_times": {"this_property": ["Our DFT code, r²SCAN single point with density of states, 2 runs (8 atoms, 147 k-points, 1,575-point k-mesh for the density of states): 6 to 10 s each on 16 vCPUs (AMD EPYC).", "Of these, the runs added for the analysis of the shells (methods run: r²SCAN) used 96 vCPU-seconds.", "Of these, the runs added for the analysis of the band edges (methods run: r²SCAN) used 2.7 vCPU-minutes.", "A calculation may also rest on runs that weren't added for it."]}}